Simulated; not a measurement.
{"formula": "CsNaBi", "space_group": "P-1", "property": "Bader charges", "method": {"name": "r²SCAN+rVV10, with Bader's analysis of the density", "program": "our DFT code", "known_error": "In our tests on over 100 crystals, our DFT code's and VASP's mean charges of an element differed by 0.01 e in the median, and by about 0.3 e at most, in perchlorates, where our DFT code's match a calculation with all the electrons."}, "notes": ["A Bader charge is not an oxidation state: in a salt it's usually smaller, and in an alloy it also counts how the atoms share the space.", "Our own script averages the atoms' charges, and gives any maximum of the density on a bond between two like atoms of a non-metal or metalloid to those atoms.", "The values leave out spin–orbit coupling.", "The remaining notes are on the crystal's structure and ground state.", "The ground state's two gaps alone don't show whether spin–orbit coupling has inverted the bands.", "Without spin–orbit coupling, the gap in r²SCAN+rVV10 of a compound of Pb, Bi or Po can be far wider than the real one, as it is in PbTe and Bi₂Te₃.", "With spin–orbit coupling a gap in r²SCAN+rVV10 is usually too narrow, unless the bands are inverted, so it needn't be nearer the real one than the gap without."], "structure": {"cell": {"a": 5.792, "b": 5.756, "c": 8.091, "alpha": 87.15, "beta": 77.34, "gamma": 74.35}, "sites": [["Cs", "2i", 0.212, 0.2588, 0.14], ["Na", "2i", 0.2262, 0.6848, 0.4755], ["Bi", "2i", 0.2956, 0.1446, 0.6505]], "relaxed_in": "r²SCAN+rVV10", "starting_structure": "a calculated one from the Alexandria database"}, "values": {"mean_charges_e": {"Cs": 0.65, "Na": 0.78, "Bi": -1.42}, "mean_basin_volumes_Å3": {"Cs": 46.3, "Na": 11.5, "Bi": 67.9}}, "ground_state": {"method": "r²SCAN+rVV10", "program": "our DFT code", "energy_above_hull_meV_per_atom": 50, "magnetic_order": "none"}, "run_times": {"this_property": ["Our DFT code, r²SCAN+rVV10 single point with Bader charges (6 atoms, 168 k-points): 11 s on 16 vCPUs (Intel Xeon)."]}}